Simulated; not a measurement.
{"formula": "CaRh6As4", "space_group": "P-6m2", "property": "electric field gradients and quadrupole couplings", "method": {"name": "r²SCAN", "program": "dft", "known_error": "In our tests on 74 crystals, 83 quadrupole couplings of various elements lay typically 10% from the measured ones, and within 25% four times in five, though small ones can be far off."}, "notes": ["The gradients are for atoms at rest. Vzz is the tensor's principal value of largest size. A coupling is the size of eQVzz/h, for the isotope's tabulated quadrupole moment Q (Stone, IAEA, INDC(NDS)-0833, 2021). A site's number counts its element's sites in the structure's order."], "caution": "Some of these results are doubtful; see the notes after them.", "values": {"sites": {"Ca": {"Vzz_1e21_V_per_m2": -0.78, "asymmetry": 0.0, "isotope": "43Ca", "quadrupole_coupling_size_MHz": 0.771, "highest_NQR_line_MHz": 0.165}, "Rh1": {"Vzz_1e21_V_per_m2": -1.7, "asymmetry": 0.18}, "Rh2": {"Vzz_1e21_V_per_m2": -2.35, "asymmetry": 0.94}, "As1": {"Vzz_1e21_V_per_m2": -2.03, "asymmetry": 0.0, "Vzz_axis": "along c", "isotope": "75As", "quadrupole_coupling_size_MHz": 15.2, "highest_NQR_line_MHz": 7.61}, "As2": {"Vzz_1e21_V_per_m2": -5.92, "asymmetry": 0.7, "Vzz_axis": "at right angles to c", "isotope": "75As", "quadrupole_coupling_size_MHz": 44.5, "highest_NQR_line_MHz": 24.0}}}, "structure": {"cell": {"a": 7.229, "c": 3.772}, "sites": [["Ca", "1a", 0, 0, 0], ["Rh", "3j", 0.5347, 0.4653, 0], ["Rh", "3k", 0.1999, 0.8001, 0.5], ["As", "1c", "1/3", "2/3", 0], ["As", "3k", 0.8118, 0.1882, 0.5]], "relaxed_in": "r²SCAN", "starting_structure": "a measured one from the Crystallography Open Database"}, "ground_state": {"method": "r²SCAN", "program": "dft", "energy_above_hull_meV_per_atom": 0, "magnetic_order": "none"}, "notes_on_the_results": {"notes": ["By Löwdin's projections, As1's p orbital along the axis of Vzz holds 1.15 electrons, and the two across it 1.14 each on average; As2's p orbital along the axis of Vzz holds 1.20 electrons, and the two across it 1.15 each on average. These counts move charge from anions to cations, so they compare only between sites with like neighbours, and to about 0.03 electron. In our tests an imbalance of under 0.2 electron followed the gradient poorly.", "At Ca, Rh1 and Rh2, a coarser mesh of k-points may change the gradient by up to a quarter, or by 0.04 × 10²¹ V/m² where it is small.", "Where the asymmetry is near 1, Vzz's sign and axis say little."]}, "run_times": {"this_property": ["r²SCAN single point with electric field gradients (11 atoms, 1,377 k-points): 13 s on 16 vCPUs (AMD EPYC).", "r²SCAN single point with electric field gradients (11 atoms, 637 k-points): 26 s on 4 vCPUs (AMD EPYC).", "r²SCAN single point (11 atoms, 637 k-points): 33 s on 4 vCPUs (AMD EPYC).", "Together these used 7.4 vCPU-minutes."]}}